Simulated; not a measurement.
{"formula": "C3H4CdIN3S", "space_group": "P2_1/c", "property": "Bader charges", "method": {"name": "r²SCAN+rVV10, with Bader's analysis of the density", "program": "our DFT code", "known_error": "In our tests on over 100 crystals, our DFT code's and VASP's mean charges of an element differed by 0.01 e in the median, and by about 0.3 e at most, in perchlorates, where our DFT code's match a calculation with all the electrons."}, "notes": ["Sites are numbered by element in the order of the structure's list, and are given only where an element's atoms differ by 0.05 e or more.", "A Bader charge is not an oxidation state: in a salt it's usually smaller, and in an alloy it also counts how the atoms share the space.", "Our own script averages the atoms' charges, and gives any maximum of the density on a bond between two like atoms of a non-metal or metalloid to those atoms.", "The values leave out spin–orbit coupling.", "The remaining notes are on the crystal's structure and ground state.", "The gap in r²SCAN+rVV10 is typically 20 to 30% too narrow, by our tests."], "values": {"mean_charges_e": {"Cd": 1.03, "C": 0.74, "N": -1.0, "H": 0.1, "S": -0.16, "I": -0.51}, "charges_of_unlike_sites_e": {"C1": 1.1, "C2": 0.8, "C3": 0.31, "N1": -0.85, "N2": -0.82, "N3": -1.33, "H1": 0.18, "H2": 0.08, "H3": 0.07, "H4": 0.09}, "mean_basin_volumes_Å3": {"Cd": 20.3, "C": 8.6, "N": 12.9, "H": 6.6, "S": 31.1, "I": 53.9}}, "structure": {"cell": {"a": 6.955, "b": 9.993, "c": 12.83, "beta": 117.94}, "sites": [["Cd", "4e", 0.1635, 0.0649, 0.4029], ["C", "4e", 0.2451, 0.7489, 0.6524], ["C", "4e", 0.3758, 0.7044, 0.0323], ["C", "4e", 0.4601, 0.0954, 0.8365], ["N", "4e", 0.1391, 0.6462, 0.0912], ["N", "4e", 0.2202, 0.6166, 0.015], ["N", "4e", 0.3938, 0.7095, 0.6193], ["H", "4e", 0.2207, 0.701, 0.7205], ["H", "4e", 0.3007, 0.1246, 0.8251], ["H", "4e", 0.4497, 0.0652, 0.7526], ["H", "4e", 0.4764, 0.5125, 0.601], ["S", "4e", 0.4759, 0.2883, 0.0432], ["I", "4e", 0.0699, 0.0936, 0.1738]], "relaxed_in": "r²SCAN+rVV10", "starting_structure": "a measured one from the Crystallography Open Database"}, "ground_state": {"method": "r²SCAN+rVV10", "program": "our DFT code", "energy_above_hull_meV_per_atom": 226, "magnetic_order": "none"}, "run_times": {"this_property": ["Our DFT code, r²SCAN+rVV10 single point with Bader charges (52 atoms, 54 k-points): 50 s on 16 vCPUs (AMD EPYC)."]}}